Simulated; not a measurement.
{"formula": "La6RuIr2Pt", "space_group": "R3", "property": "electric field gradients and quadrupole couplings", "method": {"name": "r²SCAN", "program": "dft", "known_error": "These runs use's own PAW data, which differ from the ground state's."}, "notes": ["The gradients are for atoms at rest. Vzz is the tensor's principal value of largest size. A coupling is the size of eQVzz/h, for the isotope's tabulated quadrupole moment Q (Stone, IAEA, INDC(NDS)-0833, 2021). A site's number counts its element's sites in the structure's order.", "Spin–orbit coupling is left out, which can move the gradients at and beside Ir and Pt. In our tests it moved some heavy elements' by next to nothing, and Bi's in Bi₂Se₃ by over half.", "We haven't compared a gradient at Pt with measurement, so the known error doesn't cover it."], "caution": "Some of these results are doubtful; see the notes after them.", "structure": {"cell": {"a": 7.246, "c": 19.83}, "sites": [["La", "9b", 0.004, 0.6588, 0], ["La", "9b", 0.0049, 0.3349, 0.1632], ["Ru", "3a", 0, 0, 0.4127], ["Ir", "3a", 0, 0, 0.248], ["Ir", "3a", 0, 0, 0.7501], ["Pt", "3a", 0, 0, 0.9154]], "relaxed_in": "r²SCAN", "starting_structure": "a calculated one from the Alexandria database"}, "values": {"sites": {"La1": {"Vzz_1e21_V_per_m2": 8.15, "asymmetry": 0.99, "isotope": "139La", "quadrupole_coupling_size_MHz": 40.6, "highest_NQR_line_MHz": 7.79}, "La2": {"Vzz_1e21_V_per_m2": 7.03, "asymmetry": 0.35, "isotope": "139La", "quadrupole_coupling_size_MHz": 35.0, "highest_NQR_line_MHz": 7.41}, "Ru": {"Vzz_1e21_V_per_m2": -4.81, "asymmetry": 0.0, "isotope": "101Ru", "quadrupole_coupling_size_MHz": 53.5, "highest_NQR_line_MHz": 16.0}, "Ir1": {"Vzz_1e21_V_per_m2": -11.8, "asymmetry": 0.0, "Vzz_axis": "along c", "isotope": "191Ir", "quadrupole_coupling_size_MHz": 234, "highest_NQR_line_MHz": 117}, "Ir2": {"Vzz_1e21_V_per_m2": -11.8, "asymmetry": 0.0, "Vzz_axis": "along c", "isotope": "191Ir", "quadrupole_coupling_size_MHz": 233, "highest_NQR_line_MHz": 117}, "Pt": {"Vzz_1e21_V_per_m2": -13.7, "asymmetry": 0.0}}}, "ground_state": {"method": "r²SCAN", "program": "dft", "energy_above_hull_meV_per_atom": 46, "magnetic_order": "none"}, "notes_on_the_results": {"notes": ["By Löwdin's projections in the DFT code, Ir1's d orbitals hold 8.13 electrons, and dxy + dx²−y² − (dxz + dyz)/2 − dz² is +0.05, with z along the axis of Vzz; Ir2's d orbitals hold 8.15 electrons, and dxy + dx²−y² − (dxz + dyz)/2 − dz² is +0.02, with z along the axis of Vzz. These counts move charge from anions to cations, so they compare only between sites with like neighbours, and to about 0.03 electron. A positive imbalance makes Vzz more positive, but uneven p orbitals, which aren't counted, often outweigh it.", "The gradient at Pt is what is left of large parts that cancel.", "The gradient at Ir1 and Ir2 is less sure than the known error says.", "At La1, La2, Ru and Pt, a coarser mesh of k-points may change the gradient by up to a quarter, or by 0.04 × 10²¹ V/m² where it is small.", "Where the asymmetry is near 1, Vzz's sign and axis say little."]}, "run_times": {"this_property": ["r²SCAN single point with electric field gradients (10 atoms, 12×12×12 k-mesh): 4.4 min on 16 vCPUs (Intel Xeon).", "r²SCAN single point with electric field gradients on a coarser k-mesh as a check (10 atoms, 9×9×9 k-mesh): 5.2 min on 4 vCPUs (Intel Xeon).", "r²SCAN single point (10 atoms, 7×7×7 k-mesh): 23 s on 16 vCPUs (AMD EPYC).", "Together these used 97 vCPU-minutes."]}}